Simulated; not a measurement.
{"formula": "Ba3NdRu2O9", "space_group": "P6_3/mmc", "property": "vacancy", "of": {"defect": "O vacancy", "site": ["O", "6h", 0.5106, 0.0212, 0.25], "charge": 0}, "method": {"name": "r²SCAN supercell, relaxed in a fixed cell", "program": "our DFT code", "known_error": "In 25 pure metals the vacancy's energy was 0.3 eV from the measured one on average and up to 1.1 eV off, and O's in twelve oxides 0.8 eV and up to 1.9; no alloy or metallic compound was checked, and of magnetic compounds only two oxides, whose O vacancies were 0.3 and 0.9 eV too high."}, "notes": ["It is in an antiferromagnetic supercell of 120 atoms that repeats every 11.9 Å.", "The 4f electrons of Nd are held in the core, so a vacancy's electrons or holes can't change their number here. If they do in the real crystal, the vacancy takes less energy.", "In the compound the chemical potential of O is at most its element's, and wherever it is lower, the vacancy costs less by as much.", "This functional tends to spread electrons that may really be localised, with a distortion and a deep level, and no starting structure was made to localise a single one.", "Only the neutral defect was calculated, though in a crystal with a gap a charged one may cost less.", "An element's sites are numbered in the order in which the structure lists them.", "The remaining notes are on the crystal's structure and ground state.", "Nd is calculated as trivalent, with its 4f electrons held in the core, so their moment and levels are left out. Its PAW file is pslibrary's, regenerated with an added f projector that was set by agreement with VASP.", "r²SCAN can choose the wrong magnetic order, or give one to a crystal that really has none."], "caution": "The crystal's structure or ground state is in some doubt; see the notes after the results.", "structure": {"cell": {"a": 5.954, "c": 14.896}, "sites": [["Ba", "2b", 0, 0, 0.25], ["Ba", "4f", "1/3", "2/3", 0.1075], ["Nd", "2a", 0, 0, 0], ["Ru", "4f", "1/3", "2/3", 0.6642], ["O", "6h", 0.5106, 0.0212, 0.25], ["O", "12k", 0.1775, 0.355, 0.594]], "relaxed_in": "r²SCAN", "starting_structure": "a measured one from the Crystallography Open Database"}, "values": {"formation_energy_with_its_atom_put_in_its_element_eV": 3.67, "the_same_with_no_atom_moved_eV": 4.3, "element_as": "O₂ molecules", "change_of_net_moment_without_4f_moments_muB": null}, "ground_state": {"method": "r²SCAN", "program": "our DFT code", "energy_above_hull_meV_per_atom": 0, "magnetic_order_without_4f_moments": "antiferromagnetic"}, "notes_on_the_results": {"notes": ["Of the sites that DFT relaxed, the cheapest is O1.", "Relaxing moves the nearest atoms: 2 Ru by 0.04 Å inwards.", "It has a net moment of 0.95 μB. This cell's electrons don't divide between the spins in whole numbers, as a lone defect's would, so its moment is unsure. The crystal's gap in r²SCAN is 0.60 eV, and the vacancy leaves 1.0 electrons in the conduction band or near it. Electrons or holes crowd the band of so small a cell, and an estimate of that, 0.02 eV, has been taken off the energy. Even so, the vacancy's energy can lie 0.5 eV from a lone one's.", "A learned potential (PET-OMat) gave DFT its first guesses. It also pushed the atoms around this vacancy to look for other minima, and the lowest that it reached in that way led DFT to the same energy as another starting structure. From the undistorted crystal, DFT reached the same energy. Also relaxed: another O1, at the same energy (its largest move is O's 0.38 Å and its highest filled level lies about 0.6 eV above the valence band); O2 from the undistorted crystal, 0.46 eV higher (its largest move is O's 0.44 Å and its highest filled level lies about 0.6 eV above the valence band); another O2 from the undistorted crystal, 0.47 eV higher (its largest move is O's 0.41 Å and its highest filled level lies about 0.6 eV above the valence band); O2 from its first guess, 0.75 eV higher; another O2 from a pushed guess, 0.78 eV higher; another O2 from its first guess, 0.84 eV higher.", "The remaining notes are on the crystal's structure and ground state.", "Without a U, the gap in r²SCAN of a compound with moments on an open d shell can be several times too narrow.", "The ground state leaves out spin–orbit coupling, which is strong on Ru, and can change or remove the moments, and with them the order and any gap."]}, "run_times": {"this_property": ["The learned potential PET-OMat, relaxations of a supercell with a vacancy (119 atoms, 4 defect positions): 2.0 min on 16 vCPUs (AMD EPYC).", "Our DFT code, r²SCAN relaxation in a fixed cell, 13 runs (8 k-points, spin-polarised): from 1.9 min (120 atoms, 5 steps) to 12 min (119 atoms, 23 steps) on 16 vCPUs (AMD EPYC), summing to 69 min.", "Our DFT code, r²SCAN single point, 20 runs (spin-polarised): from 14 s (60 atoms, 16 k-points) to 5.2 min (119 atoms, 24 k-points) on 16 vCPUs (AMD EPYC), summing to 42 min.", "Together these used 30 vCPU-hours.", "Its runs, timed or not, include those on the perfect crystal, but not any shared ones behind its element's energy."]}}